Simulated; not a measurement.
{"formula": "CaTiGe2O7", "space_group": "C2", "property": "dielectric response", "method": {"name": "r²SCAN perturbation theory, at 0 K", "program": "dft"}, "notes": ["The indices and the reflectance, at normal incidence, hold well below the gap and above the vibrations, and the polarisability is by Clausius and Mossotti's relation. A single permittivity is a mean over directions, and the single index and the reflectance follow from the mean electronic permittivity. The principal indices are listed lowest first, and the birefringence is their spread.", "Tensors have x along a and y in the plane of a and b, and a Born tensor is that of the atom at its site's listed position, with a row for each direction of the field. An element's sites are numbered in the structure's order.", "The listed frequencies are harmonic, at Γ and transverse, with each degenerate set given once. Stability away from Γ wasn't calculated.", "The remaining notes are on the crystal's structure and ground state.", "In a wide-gap oxide of Ti, V, Nb, Ta, Mo or W, the gap in r²SCAN is typically 0 to 15% below the measured edge of absorption, by our tests."], "caution": "Some of these results are doubtful; see the notes after them.", "values": {"static_permittivity": null, "electronic_permittivity": 3.89, "ionic_permittivity": null, "refractive_index": 1.97, "principal_refractive_indices": [1.955, 1.964, 2.001], "birefringence": 0.046, "reflectance_below_the_gap": 0.107, "electronic_polarisability_Å3_per_formula_unit": 16.0, "static_permittivity_tensor": null, "electronic_permittivity_tensor": [[3.93, 0, 0.09], [0, 3.86, 0], [0.09, 0, 3.89]], "born_charges_e": [{"site": "Ca", "mean": 2.49, "tensor": [[2.74, 0, 0.29], [0, 2.59, 0], [0.21, 0, 2.14]]}, {"site": "Ti", "mean": 5.46, "tensor": [[5.74, 0, 0.2], [0, 5.27, 0], [0.29, 0, 5.38]]}, {"site": "Ge", "mean": 3.87, "tensor": [[3.9, -0.67, -0.03], [-0.54, 3.68, -0.53], [-0.02, -0.26, 4.02]]}, {"site": "O1", "mean": -2.04, "tensor": [[-3.07, 0, 0.41], [0, -1.45, 0], [0.56, 0, -1.58]]}, {"site": "O2", "mean": -2.2, "tensor": [[-1.71, -0.27, -0.69], [-0.27, -2.19, -0.45], [-0.73, -0.52, -2.69]]}, {"site": "O3", "mean": -2.35, "tensor": [[-1.86, 0.93, -0.59], [0.96, -2.96, 1.36], [-0.68, 1.26, -2.21]]}, {"site": "O4", "mean": -2.28, "tensor": [[-3.04, -0.44, 0.86], [-0.43, -1.73, 0.63], [0.9, 0.59, -2.09]]}], "infrared_active_frequencies_cm-1": [31, 119, 137, 165, 175, 205, 216, 218, 251, 280, 280, 324, 327, 332, 342, 352, 405, 410, 413, 439, 475, 526, 555, 716, 718, 737, 773, 805, 869, 877], "permittivity_that_each_adds": null, "other_optical_frequencies_cm-1": [], "highest_polar_longitudinal_frequency_cm-1": 906}, "structure": {"cell": {"a": 6.869, "b": 8.44, "c": 4.776, "beta": 100.44}, "sites": [["Ca", "2a", 0, 0, 0], ["Ti", "2a", 0, 0.5968, 0], ["Ge", "4c", 0.2222, 0.2732, 0.4259], ["O", "2b", 0, 0.1869, 0.5], ["O", "4c", 0.1097, 0.7848, 0.2598], ["O", "4c", 0.1705, 0.4493, 0.2317], ["O", "4c", 0.2182, 0.6253, 0.8014]], "relaxed_in": "r²SCAN", "starting_structure": "a calculated one from the Alexandria database"}, "ground_state": {"method": "r²SCAN", "program": "dft", "energy_above_hull_meV_per_atom": 29, "magnetic_order": "none"}, "notes_on_the_results": {"notes": ["The static permittivity is too unsure to count as a result. It rests on a polar vibration so soft, at 31 cm⁻¹, that a small error in the forces would change it by more than a fifth. As calculated, the static permittivity would be 12.0 along b, and from 15.9 to 56.1 in the plane of a and c, with a mean of 28.0. The polar vibrations' mean frequency, weighted by what each adds and taken over inverse squares, is only roughly 42 cm⁻¹.", "The lowest optical vibration's kinetic energy is 73% Ca and 19% O, and the highest one's 98% O.", "In this method a strain lowers the structure's energy, so it is mechanically unstable, and these values are for it undistorted."], "on_the_method": {"known_error": "In our tests against measurements, in r²SCAN, electronic permittivities under 5, in transition metals' compounds, were typically 10% off (4 crystals)."}}, "run_times": {"this_property": ["r²SCAN DFPT Γ-point phonons, permittivity and Born charges with their ground state (11 atoms, 75 k-points, further k-points of its own for the field's response): 24 s on 16 vCPUs (AMD EPYC)."]}}